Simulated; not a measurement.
{"formula": "In3Se2", "space_group": "Fdd2", "property": "electric field gradients and quadrupole couplings", "method": {"name": "r²SCAN+rVV10", "program": "dft", "known_error": "In our tests on 74 crystals, 83 quadrupole couplings of various elements lay typically 10% from the measured ones, and within 25% four times in five, though small ones can be far off."}, "notes": ["The gradients are for atoms at rest. Vzz is the tensor's principal value of largest size. A coupling is the size of eQVzz/h, for the isotope's tabulated quadrupole moment Q (Stone, IAEA, INDC(NDS)-0833, 2021). A site's number counts its element's sites in the structure's order.", "Spin–orbit coupling is left out, which can move the gradients at and beside In. In our tests it moved some heavy elements' by next to nothing, and Bi's in Bi₂Se₃ by over half."], "caution": "Some of these results are doubtful; see the notes after them.", "structure": {"cell": {"a": 12.153, "b": 13.125, "c": 6.391}, "sites": [["In", "8a", 0, 0, 0], ["In", "16b", 0.0522, 0.1451, 0.4595], ["Se", "16b", 0.1034, 0.1922, 0.8751]], "relaxed_in": "r²SCAN+rVV10", "starting_structure": "a calculated one from the Alexandria database"}, "values": {"sites": {"In1": {"Vzz_1e21_V_per_m2": -3.3, "asymmetry": 0.45, "Vzz_axis": "at 75° to its shortest bond (to Se)", "isotope": "115In", "quadrupole_coupling_size_MHz": 61.5, "highest_NQR_line_MHz": 10.1}, "In2": {"Vzz_1e21_V_per_m2": -6.76, "asymmetry": 0.44, "Vzz_axis": "at 58° to its shortest bond (to Se)", "isotope": "115In", "quadrupole_coupling_size_MHz": 126, "highest_NQR_line_MHz": 20.7}, "Se": {"Vzz_1e21_V_per_m2": -4.19, "asymmetry": 0.46}}}, "ground_state": {"method": "r²SCAN+rVV10", "program": "dft", "energy_above_hull_meV_per_atom": 99, "magnetic_order": "none"}, "notes_on_the_results": {"notes": ["By Löwdin's projections, In1's p orbital along the axis of Vzz holds 0.58 electrons, and the two across it 0.49 each on average; In2's p orbital along the axis of Vzz holds 0.54 electrons, and the two across it 0.44 each on average. These counts move charge from anions to cations, so they compare only between sites with like neighbours, and to about 0.03 electron. In our tests an imbalance of under 0.2 electron followed the gradient poorly.", "At Se, a coarser mesh of k-points may change the gradient by up to a quarter, or by 0.04 × 10²¹ V/m² where it is small.", "The remaining notes are on the crystal's structure and ground state.", "Another structure of this formula, one from Alexandria in space group R-3m, lies 57 meV per atom below the crystal."]}, "run_times": {"this_property": ["r²SCAN+rVV10 single point with electric field gradients, 2 runs (10 atoms): 31 s (720 k-points) and 48 s (1,920 k-points) on 16 vCPUs (AMD EPYC).", "r²SCAN+rVV10 single point (10 atoms, 360 k-points): 26 s on 16 vCPUs (AMD EPYC).", "Together these used 28 vCPU-minutes."]}}